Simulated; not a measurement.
{"material": "amorphous SiO₂/largely crystalline HfO₂ with an oxide layer of Lu, at 3.6×10¹⁴ cations/cm²", "family": "thinner and thicker dipole layers between amorphous silica and largely crystalline hafnia", "design": {"dopant": "Lu", "codopant": null, "share": 50, "cations": 4}, "added_cations_1e14_per_cm2": {"Lu": 3.63}, "method": "Learned potentials made this structure. NEP89 quenched the two films, and PET-MAD relaxed them, and then, with every mass set to 25 u, melted the middle of the stack at 5000 K, held it at 3200 K for 4.5 ps, cooled it to 1400 K in 9 ps and then to 100 K, and relaxed it. r²SCAN at 500 eV (PAW, Γ point, dipole correction) then relaxed it for up to 12 steps, towards 0.12 eV/Å. Atoms tagged 0 stayed where the potentials put them, and those tagged 2 moved as one body. The undoped stacks' and crystalline oxides' values were calculated beforehand in the DFT code, with the same PAW files. A threshold shift is the vacuum step of a blank, which is the same stack with a layer of HfO₂, less this stack's. The blank's layer has as many cations as this one. What HSE06 adds to the blank is taken from a blank with eight. No cell was tested for whether bonds still join the silica to the hafnia.", "check_against_measurements": "At this dose the method failed its check. With La, Al and Y, mean shifts from the blank were 0.165 V off, where predicting no shift gives 0.166, though the three came out in the measured order. From the stack with no layer, which wasn't the check's zero, they were 0.05 V off. The measured values were interpolated or scaled from other doses, and the other elements and quantities are unchecked at this one. No measured shift was compared for Lu.", "limits": "There is no silicon channel, gate metal or fixed charge, and the layer was put at the interface by hand. The potentials have no explicit long-range electrostatics. PET-MAD's energies favour large dipoles more than r²SCAN's do, so it probably exaggerates differences between layers. The slab's free faces can set its gap. The melt's height is fixed by an assumed volume for each oxide, which the added thickness mostly repeats.", "note": "This is one small glass. Its step scatters from glass to glass by 0.6 to 1.2 V, depending on the layer, so only the mean of many is a prediction. A state's shares are as the DFT code divides it among the atoms, and another division would give other shares.", "zero_of_the_shifts": "The blank only adds HfO₂ to HfO₂, which should shift nothing, yet its vacuum step lies 0.21 ± 0.05 V from that of the stack with no layer, for an unknown cause. So the zero of these shifts is unsure by about that much, and those from the blank were mostly more negative than the measured ones. This layer's mean shift is negative from the blank and positive from the stack with no layer, so the calculation doesn't show which way it moves a threshold.", "threshold_shift_of_all_cells_V": {"mean": -0.047, "standard_error": 0.087, "cells": 128, "mean_from_the_stack_with_no_layer": 0.166}, "r2SCAN": {"vacuum_step_hafnia_less_silica_eV": -0.067, "slab_gap_eV": 3.694, "highest_filled_state_shares": {"Si": 0.0, "O": 0.95, "Hf": 0.05, "Lu": 0.0}, "lowest_empty_state_shares": {"Si": 0.08, "O": 0.62, "Hf": 0.1, "Lu": 0.21}, "threshold_shift_V": -1.796, "largest_force_left_eV_per_angstrom": 0.081, "dopants": {"Lu": {"effective_coordination_number": 4.73, "oxygen_bond_angstrom": 2.178, "share_of_its_oxygens_on_Si": 0.62, "share_of_its_oxygens_on_Hf": 0.56}}, "Si_O_Si_bridges": 41, "oxygens_on_one_Si": 14, "O_O_bonds": 0}, "structure_from_the_learned_potentials": {"cell_angstrom": [10.5, 10.5, 28.0], "elements": "Si O Si O O O O O O Si O O O O Si Si O Si O Si O O O O Si O Si Si O O Si O O Si Si Si O O O Si O Si O O O Si Si Si Si O O O O O O O O O O O Si Si O O Si O O Si O O O O Hf O O O O O O O O O O O Hf Hf Hf O Hf O O O O O Hf Hf O O Hf O Hf O O O Hf O O O O Hf Hf O O Hf O O O O Hf Hf O O Hf Hf O O Hf O O Hf O O O Hf Hf O O O Hf O Hf O Hf O O O O Lu O O Lu Lu Lu O", "tags": "1110101011001010111000011000011000001001101011011110011011100010000111001111212221121112122211122121222212112221222121112112111221111221122122221111111111", "positions_angstrom": [[5.183, 8.534, 16.96], [10.108, 3.865, 10.661], [1.929, 1.21, 10.052], [9.895, 1.526, 6.278], [5.679, 1.35, 12.133], [2.95, 8.216, 5.556], [3.7, 8.569, 17.741], [3.954, 6.67, 8.981], [8.777, 4.473, 12.712], [8.709, 3.519, 14.029], [7.539, 0.433, 5.51], [5.524, 9.154, 5.481], [7.829, 7.693, 11.357], [8.316, 4.594, 7.922], [7.126, 1.526, 12.796], [4.426, 3.384, 8.804], [3.615, 2.83, 12.735], [7.115, 4.882, 9.0], [1.926, 2.83, 10.304], [0.412, 2.685, 6.821], [1.203, 8.597, 7.467], [1.874, 0.763, 8.446], [1.94, 2.366, 6.405], [6.771, 6.365, 9.502], [6.338, 7.289, 10.802], [10.326, 4.081, 6.256], [7.068, 9.426, 5.951], [8.041, 10.284, 8.551], [0.317, 2.795, 8.45], [5.496, 8.499, 10.085], [3.537, 3.685, 14.098], [9.375, 7.399, 7.502], [2.1, 6.208, 7.05], [9.219, 7.242, 5.884], [4.06, 9.236, 6.211], [2.875, 1.327, 7.256], [2.084, 3.418, 14.788], [3.12, 4.274, 8.476], [8.546, 5.795, 5.559], [8.674, 3.685, 11.298], [7.879, 0.29, 13.424], [1.636, 7.568, 6.278], [5.483, 6.823, 12.079], [5.764, 4.244, 8.451], [7.486, 4.116, 10.367], [4.302, 2.002, 11.547], [8.265, 1.59, 6.387], [4.111, 8.294, 9.256], [8.966, 8.709, 10.875], [4.678, 2.996, 10.345], [8.078, 9.937, 10.151], [0.289, 7.352, 5.351], [3.415, 0.221, 6.212], [3.283, 5.307, 13.872], [2.835, 8.725, 10.117], [9.588, 9.929, 8.215], [5.034, 8.047, 15.409], [6.131, 7.559, 17.81], [8.304, 2.114, 11.695], [7.849, 1.303, 7.965], [10.303, 8.498, 8.265], [2.657, 5.803, 8.525], [1.288, 5.4, 9.423], [7.112, 9.356, 7.583], [8.732, 4.411, 6.378], [4.313, 8.902, 7.762], [8.168, 8.371, 5.35], [0.83, 3.822, 9.618], [0.738, 0.507, 10.867], [10.198, 8.146, 9.876], [4.19, 2.051, 7.901], [7.878, 3.098, 5.885], [1.463, 5.521, 15.044], [5.685, 3.428, 17.898], [1.41, 9.26, 16.332], [8.924, 8.853, 15.19], [0.774, 4.214, 22.649], [4.172, 5.817, 18.964], [4.276, 4.215, 22.649], [0.776, 9.464, 22.65], [9.528, 1.805, 20.64], [2.239, 1.261, 16.666], [0.722, 5.826, 18.98], [7.776, 9.462, 22.649], [9.528, 1.609, 18.556], [2.288, 10.259, 17.943], [5.89, 1.424, 18.34], [4.277, 9.463, 22.649], [2.546, 6.908, 18.428], [6.027, 9.78, 20.83], [6.024, 1.807, 20.64], [9.527, 9.78, 20.829], [4.165, 0.556, 18.856], [7.686, 0.749, 18.976], [9.802, 4.684, 17.955], [2.525, 8.313, 22.22], [4.273, 7.023, 22.587], [2.202, 7.982, 13.483], [9.527, 3.063, 22.222], [9.526, 6.61, 17.124], [4.276, 5.648, 21.119], [7.778, 4.214, 22.65], [7.778, 7.021, 22.59], [4.278, 1.773, 22.596], [9.804, 7.809, 18.708], [2.526, 4.532, 20.831], [1.17, 8.418, 18.712], [9.872, 9.091, 12.147], [9.527, 4.527, 20.827], [6.026, 3.063, 22.223], [9.527, 8.312, 22.221], [8.75, 9.208, 17.9], [0.776, 7.021, 22.594], [4.278, 0.401, 21.124], [2.52, 7.059, 20.636], [10.449, 6.716, 14.507], [0.777, 1.772, 22.595], [0.229, 4.41, 16.116], [8.034, 10.239, 16.394], [0.758, 2.345, 16.049], [2.528, 1.81, 20.642], [6.935, 1.597, 16.467], [6.125, 5.672, 18.345], [2.526, 3.065, 22.224], [0.704, 0.461, 19.003], [5.993, 9.966, 16.993], [0.56, 8.767, 14.741], [6.028, 4.53, 20.832], [6.027, 7.056, 20.638], [6.496, 3.509, 16.021], [8.459, 3.265, 18.057], [8.02, 5.73, 19.026], [9.66, 1.025, 16.541], [7.778, 0.398, 21.122], [0.776, 5.65, 21.12], [8.354, 4.432, 15.278], [2.338, 6.321, 16.525], [7.776, 1.771, 22.592], [0.778, 0.4, 21.123], [0.987, 10.386, 13.668], [7.778, 5.647, 21.12], [9.53, 7.056, 20.638], [6.026, 8.313, 22.22], [2.527, 9.784, 20.832], [3.31, 0.84, 10.935], [4.803, 3.448, 15.022], [0.48, 2.955, 18.008], [8.414, 6.684, 15.419], [9.937, 2.48, 14.135], [6.559, 5.513, 16.412], [9.906, 0.74, 12.668], [1.585, 9.124, 11.726], [4.203, 7.224, 13.705], [7.208, 2.764, 13.893]]}, "structure_after_r2SCAN": {"cell_angstrom": [10.5, 10.5, 28.0], "elements": "Si O Si O O O O O O Si O O O O Si Si O Si O Si O O O O Si O Si Si O O Si O O Si Si Si O O O Si O Si O O O Si Si Si Si O O O O O O O O O O O Si Si O O Si O O Si O O O O Hf O O O O O O O O O O O Hf Hf Hf O Hf O O O O O Hf Hf O O Hf O Hf O O O Hf O O O O Hf Hf O O Hf O O O O Hf Hf O O Hf Hf O O Hf O O Hf O O O Hf Hf O O O Hf O Hf O Hf O O O O Lu O O Lu Lu Lu O", "tags": "1110101011001010111000011000011000001001101011011110011011100010000111001111212221121112122211122121222212112221222121112112111221111221122122221111111111", "positions_angstrom": [[5.256, 8.294, 16.927], [10.12, 3.891, 10.66], [1.958, 1.167, 10.054], [9.895, 1.526, 6.278], [5.74, 1.274, 12.002], [2.95, 8.216, 5.556], [3.774, 8.304, 17.693], [3.954, 6.67, 8.981], [8.798, 4.377, 12.754], [8.747, 3.361, 14.03], [7.539, 0.433, 5.51], [5.524, 9.154, 5.481], [7.788, 7.635, 11.32], [8.316, 4.594, 7.922], [7.182, 1.423, 12.68], [4.426, 3.384, 8.804], [3.636, 2.662, 12.714], [7.115, 4.883, 8.998], [1.913, 2.789, 10.314], [0.412, 2.685, 6.821], [1.203, 8.597, 7.467], [1.874, 0.763, 8.446], [1.94, 2.366, 6.405], [6.759, 6.39, 9.411], [6.304, 7.247, 10.748], [10.326, 4.081, 6.256], [7.068, 9.426, 5.951], [8.041, 10.284, 8.551], [0.317, 2.795, 8.45], [5.478, 8.498, 10.085], [3.567, 3.492, 14.09], [9.375, 7.399, 7.502], [2.1, 6.208, 7.05], [9.219, 7.242, 5.884], [4.06, 9.236, 6.211], [2.875, 1.327, 7.256], [2.128, 3.191, 14.776], [3.12, 4.274, 8.476], [8.546, 5.795, 5.559], [8.692, 3.668, 11.298], [7.916, 0.148, 13.232], [1.636, 7.568, 6.278], [5.438, 6.703, 11.982], [5.764, 4.244, 8.451], [7.505, 4.18, 10.396], [4.352, 1.939, 11.483], [8.265, 1.59, 6.387], [4.099, 8.291, 9.252], [8.925, 8.655, 10.858], [4.682, 3.021, 10.346], [8.066, 9.903, 10.14], [0.289, 7.352, 5.351], [3.415, 0.221, 6.212], [3.307, 5.11, 13.855], [2.8, 8.705, 10.078], [9.588, 9.929, 8.215], [5.108, 7.832, 15.367], [6.216, 7.322, 17.765], [8.348, 2.077, 11.607], [7.849, 1.303, 7.965], [10.303, 8.498, 8.265], [2.657, 5.803, 8.525], [1.305, 5.393, 9.437], [7.112, 9.356, 7.583], [8.732, 4.411, 6.378], [4.313, 8.902, 7.762], [8.168, 8.371, 5.35], [0.842, 3.808, 9.628], [0.803, 0.427, 10.885], [10.169, 8.106, 9.856], [4.19, 2.051, 7.901], [7.878, 3.098, 5.885], [1.475, 5.288, 15.043], [5.746, 3.19, 17.879], [1.447, 9.019, 16.306], [8.929, 8.655, 15.187], [0.864, 3.927, 22.614], [4.25, 5.556, 18.931], [4.365, 3.928, 22.614], [0.865, 9.177, 22.615], [9.617, 1.518, 20.605], [2.314, 1.014, 16.646], [0.803, 5.572, 18.944], [7.865, 9.176, 22.614], [9.62, 1.355, 18.541], [2.376, 10.012, 17.924], [5.964, 1.182, 18.328], [4.366, 9.176, 22.614], [2.628, 6.642, 18.401], [6.116, 9.494, 20.795], [6.114, 1.52, 20.605], [9.616, 9.493, 20.794], [4.25, 0.289, 18.833], [7.77, 0.47, 18.913], [9.851, 4.431, 17.946], [2.614, 8.026, 22.185], [4.362, 6.736, 22.552], [2.212, 7.818, 13.424], [9.616, 2.776, 22.187], [9.576, 6.366, 17.118], [4.366, 5.361, 21.084], [7.867, 3.927, 22.615], [7.868, 6.735, 22.555], [4.367, 1.486, 22.561], [9.92, 7.552, 18.699], [2.615, 4.245, 20.796], [1.278, 8.161, 18.687], [9.852, 8.991, 12.12], [9.616, 4.24, 20.792], [6.116, 2.776, 22.188], [9.616, 8.025, 22.186], [8.876, 8.952, 17.895], [0.865, 6.734, 22.559], [4.367, 0.114, 21.089], [2.61, 6.772, 20.601], [10.487, 6.516, 14.526], [0.866, 1.486, 22.56], [0.278, 4.161, 16.107], [8.094, 10.014, 16.45], [0.831, 2.102, 16.053], [2.617, 1.524, 20.606], [6.998, 1.371, 16.436], [6.192, 5.432, 18.329], [2.615, 2.778, 22.189], [0.796, 0.196, 18.967], [6.051, 9.73, 16.981], [0.561, 8.57, 14.736], [6.117, 4.244, 20.796], [6.116, 6.769, 20.603], [6.526, 3.27, 16.009], [8.524, 2.996, 18.063], [8.092, 5.455, 18.997], [9.731, 0.795, 16.51], [7.867, 0.111, 21.087], [0.865, 5.363, 21.085], [8.401, 4.21, 15.32], [2.399, 6.057, 16.502], [7.865, 1.485, 22.557], [0.867, 0.113, 21.088], [0.987, 10.205, 13.664], [7.868, 5.36, 21.085], [9.619, 6.769, 20.603], [6.115, 8.026, 22.184], [2.616, 9.497, 20.797], [3.388, 0.803, 10.814], [4.837, 3.23, 14.998], [0.553, 2.708, 18.005], [8.416, 6.482, 15.461], [9.978, 2.328, 14.102], [6.583, 5.278, 16.391], [9.96, 0.643, 12.65], [1.536, 8.962, 11.719], [4.196, 7.045, 13.673], [7.256, 2.602, 13.84]]}, "run_times": ["melt and quench of 2 cells with the learned potential PET-MAD, 64 runs (154 atoms): 1,735 to 4,875 s each on 4 vCPUs (AMD EPYC, Intel Xeon).", "r²SCAN relaxation, 128 runs (154 atoms): 93 to 988 s each on 16 vCPUs (AMD EPYC, Intel Xeon).", "HSE06 single point, 4 runs (154 atoms): 385 to 633 s each on 16 vCPUs (AMD EPYC, Intel Xeon)."]}